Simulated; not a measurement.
{"formula": "TiPdAl5", "space_group": "P4/mmm", "property": "Bader charges", "method": {"name": "r²SCAN, with Bader's analysis of the density", "program": "our DFT code", "known_error": "In our tests on over 100 crystals, our DFT code's and VASP's mean charges of an element differed by 0.01 e in the median, and by about 0.3 e at most, in perchlorates, where our DFT code's match a calculation with all the electrons."}, "notes": ["Sites are numbered by element in the order of the structure's list, and are given only where an element's atoms differ by 0.05 e or more.", "A Bader charge is not an oxidation state: in a salt it's usually smaller, and in an alloy it also counts how the atoms share the space.", "Our own script averages the atoms' charges, and gives any maximum of the density on a bond between two like atoms of a non-metal or metalloid to those atoms.", "Electrons between the atoms, as in an electride, count as an atom's unless the density has a maximum there."], "values": {"mean_charges_e": {"Ti": 0.93, "Pd": -3.58, "Al": 0.53}, "charges_of_unlike_sites_e": {"Al1": -0.22, "Al2": 0.72}, "mean_basin_volumes_Å3": {"Ti": 12.3, "Pd": 32.4, "Al": 13.8}}, "structure": {"cell": {"a": 4.167, "c": 6.555}, "sites": [["Ti", "1a", 0, 0, 0], ["Pd", "1b", 0, 0, 0.5], ["Al", "1c", 0.5, 0.5, 0], ["Al", "4i", 0, 0.5, 0.2824]], "relaxed_in": "r²SCAN", "starting_structure": "a calculated one from the Alexandria database"}, "ground_state": {"method": "r²SCAN", "program": "our DFT code", "energy_above_hull_meV_per_atom": 60, "magnetic_order": "none"}, "run_times": {"this_property": ["Our DFT code, r²SCAN single point with Bader charges (7 atoms, 720 k-points): 21 s on 4 vCPUs (AMD EPYC)."]}}